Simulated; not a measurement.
{"title": "Infrared bands of the groups that end AlN(0001), with NH₂ on three in four of the top Al atoms and NH₃ on the rest", "sort": "a face's ending", "surface": "AlN(0001), with NH₂ on three in four of the top Al atoms and NH₃ on the rest", "series": [{"series": "faces that are ended with NHₓ", "what_changes": "the surface", "here": "AlN(0001), with NH₂ on three in four of the top Al atoms and NH₃ on the rest"}], "method": {"structures": "The slab was cut from the bulk crystal, with 4 bilayers, and H on three in four of the back's N atoms, which fills its bands. The lowest 2 bilayers and those H are held. The best arrangements from annealing with the learned potential PET-MAD-S were at most 0.01 eV lower in DFT. The slab is undoped, so the field of the crystal's spontaneous polarisation isn't screened by carriers. Its lowest empty level lies at its back, which narrows its gap and can take an adsorbate's electron. r²SCAN+rVV10 in our DFT code relaxed the slab. The periodic cell is 10.75 by 10.75 Å at 120°, with about 10 Å of vacuum along z. For this record each method relaxed all but the 57 held atoms again, in that same cell, by our quasi-Newton optimiser on VASP's forces, to 0.015 eV/Å unless a doubt says otherwise.", "dft": "Plane-wave PAW DFT in VASP 6.6.1, with a cutoff of 520 eV, the Γ point alone, Gaussian smearing of 0.01 eV, a dipole correction, and no spin unless a note says so. A value is r²SCAN+rVV10's unless it names another method.", "vibrations": "Each method's force constants are from central differences of its forces, at ±0.03 Å, or ±0.015 Å for an H on C, N, O, F or another H. Only the atoms whose positions are listed move: the top's ending groups, and usually the atoms that hold them. The others are held in place, and atoms that a translation of the slab relates share their constants.", "bands": "A band gathers nearby modes with one assignment, and gives their summed intensity and their mean wavenumber, weighted by the intensities of r²SCAN+rVV10's modes. Another method's modes, and those with every moving H replaced by D, are matched by overlap, and left out where that is poor. Modes under 300 cm⁻¹ aren't given, nor the slab's own, nor most that are dark because like groups move out of phase. A band's coupling is the kinetic energy that the held neighbours would have as free masses, as a share of its own. It's stated from 4%, where the band is less sure, and the band is left out from 8%, or from 30% for a ligand's own motion. Some that are given still lie among the slab's own phonons, and would mix with them.", "assignments": "Our code makes the assignments, by each bond's share of the potential energy and the bends' kinetic energies. Shares are rough for bends, and for bonds in a ring or a bridge, so a name with a share under half is unsure too. “On” lists a group's bonded neighbours, and a dash says nothing of a bond's order. Symmetric and antisymmetric compare a bridge's bonds to like atoms, and otherwise the like bonds of the atom that is named first. A skeletal bend changes the directions of the named atom's bonds to heavy atoms. Its share is scaled down above 1100 cm⁻¹, where such motion is mostly recoil. A group is called hydrogen-bonded if its H points towards a C, N, O or F within 2.2 Å, and weakly so within 2.6 Å. Those limits are 2.3 and 2.9 Å for a heavier chalcogen or halogen, and 1.8 and 2.05 Å for a hydride. A force constant is the Cartesian one between the bond's two atoms, along the bond, and not a valence one.", "intensities": "An intensity is the usual double-harmonic one, per mole of cells, for only the named directions of the field. The normal one is from the slope of the whole cell's dipole, so it includes the slab's screening, and is that for a field in the vacuum. That slope is found from the forces in fields of ±0.1 V/Å. The in-plane one sums both directions, from PBEsol's Born charges by perturbation theory, with no dipole correction. These are rough on so few k-points, and what their sum misses zero by is taken off the slab's own heavy atoms. ", "anharmonicity": "“With anharmonicity” is an estimate for stretches of H, which takes each bond as a Morse oscillator whose exponent is from DFT's forces at ±0.06 Å, with one exponent for all of a carbon's H. It's rough for hydrogen-bonded groups."}, "known_errors": ["Against 31 measured bands of groups on semiconductors, r²SCAN+rVV10's wavenumbers (with anharmonicity for stretches of H, and otherwise harmonic) are a median 0.6% off, or 12 cm⁻¹, with 12 too high. 30 are within 6%, and the worst is 7% off. Of 23 differences of 20 cm⁻¹ or more between like bands, 23 have the right sign, and their median error is 30%. That passed our marks, which were a median of 2.5%, nine in ten within 6%, four signs in five, and differences to 50%.", "Intensities weren't checked on surfaces. In 21 measured bands of 8 small gases, r²SCAN+rVV10's are a median 18% off, and lie between 0.7 and 1.6 times the measured ones, which are themselves unsure by 10 to 20%.", "On 10 structures, letting one more shell of atoms move moved the bands above 1200 cm⁻¹ by a median of under 0.1% (at most 0.9%), and moved or split the lower ones by a median 0.7% (at most 7.4%). The former's intensities of over 10 km/mol changed by a median of under 1% (at most 87%).", "On 10 structures, a cutoff of 800 eV with finer grids (or on a metal a finer k-mesh and semicore shells) moved the bands above 1200 cm⁻¹ by a median 0.4% (at most 0.9%), and moved or split the lower ones by a median 0.2% (at most 2.1%). The former's intensities of over 10 km/mol changed by a median 3% (at most 25%).", "Wavenumbers are unscaled, and are for this one structure at rest, with its periodic images moving in phase. Overtones, Fermi resonances, line widths, temperature, other conformers and sites, and coupling to groups that are held are all left out."], "on_this_surface": {"moving_atoms": "Al₁₂N₁₂H₂₇", "modes_given": "88 of 153", "bands": [{"assignment": "antisymmetric N–H stretch of weakly hydrogen-bonded NH₂ on Al", "at": "N116 N119 N126 N133 N136 N142", "modes": 6, "harmonic_per_cm": {"r²SCAN+rVV10": 3581, "rev-vdW-DF2": 3472, "PBEsol": 3466}, "range_per_cm": [3576, 3589], "with_anharmonicity_per_cm": 3419, "harmonic_with_D_per_cm": 2637, "normal_intensity_km_per_mol": {"r²SCAN+rVV10": 0.8, "rev-vdW-DF2": 0.9, "PBEsol": 0.9}, "in_plane_intensity_km_per_mol": {"PBEsol": 750}, "bond_Å": {"r²SCAN+rVV10": 1.011, "rev-vdW-DF2": 1.021, "PBEsol": 1.024}, "force_constant_eV_per_Å2": 41.4, "hydrogen_bond": "2.35 Å from H to N"}, {"assignment": "less bonded N–H stretch of hydrogen-bonded NH₂ on Al", "at": "N110 N113 N139", "modes": 3, "harmonic_per_cm": {"r²SCAN+rVV10": 3519, "rev-vdW-DF2": 3416, "PBEsol": 3412}, "range_per_cm": [3519, 3524], "with_anharmonicity_per_cm": 3361, "harmonic_with_D_per_cm": 2578, "normal_intensity_km_per_mol": {"r²SCAN+rVV10": 0.0, "rev-vdW-DF2": 0.0, "PBEsol": 0.0}, "in_plane_intensity_km_per_mol": {"PBEsol": 190}, "bond_Å": {"r²SCAN+rVV10": 1.014, "rev-vdW-DF2": 1.023, "PBEsol": 1.026}, "force_constant_eV_per_Å2": 40.5, "hydrogen_bond": "2.35 Å from H to N"}, {"assignment": "symmetric N–H stretch of weakly hydrogen-bonded NH₂ on Al", "at": "N116 N119 N126 N133 N136 N142", "modes": 6, "harmonic_per_cm": {"r²SCAN+rVV10": 3482, "rev-vdW-DF2": 3374, "PBEsol": 3357}, "range_per_cm": [3477, 3488], "with_anharmonicity_per_cm": 3319, "harmonic_with_D_per_cm": 2517, "normal_intensity_km_per_mol": {"r²SCAN+rVV10": 0.2, "rev-vdW-DF2": 0.2, "PBEsol": 0.2}, "in_plane_intensity_km_per_mol": {"PBEsol": 240}, "bond_Å": {"r²SCAN+rVV10": 1.012, "rev-vdW-DF2": 1.021, "PBEsol": 1.025}, "force_constant_eV_per_Å2": 41.3, "hydrogen_bond": "2.34 Å from H to N"}, {"assignment": "N–H stretch of hydrogen-bonded NH₂ on Al", "at": "N110 N113 N139", "modes": 3, "harmonic_per_cm": {"r²SCAN+rVV10": 3390, "rev-vdW-DF2": 3277, "PBEsol": 3233}, "range_per_cm": [3389, 3394], "with_anharmonicity_per_cm": 3215, "harmonic_with_D_per_cm": 2462, "normal_intensity_km_per_mol": {"r²SCAN+rVV10": 0.1, "rev-vdW-DF2": 0.1, "PBEsol": 0.1}, "in_plane_intensity_km_per_mol": {"PBEsol": 1300}, "bond_Å": {"r²SCAN+rVV10": 1.02, "rev-vdW-DF2": 1.03, "PBEsol": 1.036}, "force_constant_eV_per_Å2": 37.9, "hydrogen_bond": "2.08 Å from H to N"}, {"assignment": "antisymmetric N–H stretch of hydrogen-bonded NH₃ on Al", "at": "N106 N122 N129", "modes": 3, "harmonic_per_cm": {"r²SCAN+rVV10": 3316, "rev-vdW-DF2": 3196, "PBEsol": 3155}, "with_anharmonicity_per_cm": 3125, "harmonic_with_D_per_cm": 2442, "normal_intensity_km_per_mol": {"r²SCAN+rVV10": 0.1, "rev-vdW-DF2": 0.1, "PBEsol": 0.1}, "in_plane_intensity_km_per_mol": {"PBEsol": 2800}, "bond_Å": {"r²SCAN+rVV10": 1.025, "rev-vdW-DF2": 1.036, "PBEsol": 1.041}, "force_constant_eV_per_Å2": 36.1, "hydrogen_bond": "2.05 Å from H to N"}, {"assignment": "N–H stretch of hydrogen-bonded NH₃ on Al", "at": "N106 N122 N129", "modes": 3, "harmonic_per_cm": {"r²SCAN+rVV10": 3217, "rev-vdW-DF2": 3106, "PBEsol": 3053}, "with_anharmonicity_per_cm": 3013, "harmonic_with_D_per_cm": 2347, "normal_intensity_km_per_mol": {"r²SCAN+rVV10": 0.6, "rev-vdW-DF2": 0.5, "PBEsol": 0.5}, "in_plane_intensity_km_per_mol": {"PBEsol": 2800}, "bond_Å": {"r²SCAN+rVV10": 1.029, "rev-vdW-DF2": 1.04, "PBEsol": 1.045}, "force_constant_eV_per_Å2": 34.7, "hydrogen_bond": "1.99 Å from H to N"}, {"assignment": "N–H stretch of hydrogen-bonded NH₃ on Al", "at": "N106 N122 N129", "modes": 3, "harmonic_per_cm": {"r²SCAN+rVV10": 2950, "rev-vdW-DF2": 2848, "PBEsol": 2765}, "range_per_cm": [2946, 2951], "with_anharmonicity_per_cm": 2693, "harmonic_with_D_per_cm": 2145, "normal_intensity_km_per_mol": {"r²SCAN+rVV10": 1.2, "rev-vdW-DF2": 1.2, "PBEsol": 1.2}, "in_plane_intensity_km_per_mol": {"PBEsol": 5100}, "bond_Å": {"r²SCAN+rVV10": 1.045, "rev-vdW-DF2": 1.056, "PBEsol": 1.064}, "force_constant_eV_per_Å2": 30.1, "hydrogen_bond": "1.89 Å from H to N"}, {"assignment": "scissor of NH₂ on Al", "at": "N110 N113 N139", "modes": 2, "harmonic_per_cm": {"r²SCAN+rVV10": 1585, "rev-vdW-DF2": 1548, "PBEsol": 1519}, "harmonic_with_D_per_cm": 1160, "normal_intensity_km_per_mol": {"r²SCAN+rVV10": 0.0, "rev-vdW-DF2": 0.0, "PBEsol": 0.0}, "in_plane_intensity_km_per_mol": {"PBEsol": 44}}, {"assignment": "scissor of NH₂ on Al", "at": "N116 N119 N126 N133 N136 N142", "modes": 6, "harmonic_per_cm": {"r²SCAN+rVV10": 1504, "rev-vdW-DF2": 1461, "PBEsol": 1427}, "range_per_cm": [1482, 1517], "harmonic_with_D_per_cm": 1115, "normal_intensity_km_per_mol": {"r²SCAN+rVV10": 81, "rev-vdW-DF2": 71, "PBEsol": 74}, "in_plane_intensity_km_per_mol": {"PBEsol": 82}}, {"assignment": "umbrella of NH₃ on Al", "at": "N106 N122 N129", "modes": 3, "harmonic_per_cm": {"r²SCAN+rVV10": 1273, "rev-vdW-DF2": 1243, "PBEsol": 1220}, "range_per_cm": [1268, 1274], "by_field_per_cm": {"normal": 1274, "in_plane": 1269}, "harmonic_with_D_per_cm": 966, "normal_intensity_km_per_mol": {"r²SCAN+rVV10": 100, "rev-vdW-DF2": 89, "PBEsol": 93}, "in_plane_intensity_km_per_mol": {"PBEsol": 42}}, {"assignment": "rock of NH₃ on Al", "at": "N106 N122 N129", "share_percent": 77, "modes": 6, "harmonic_per_cm": {"r²SCAN+rVV10": 894, "rev-vdW-DF2": 885, "PBEsol": 902}, "range_per_cm": [870, 935], "harmonic_with_D_per_cm": 686, "normal_intensity_km_per_mol": {"r²SCAN+rVV10": 6.5, "rev-vdW-DF2": 7.3, "PBEsol": 8.1}, "in_plane_intensity_km_per_mol": {"PBEsol": 1700}}, {"assignment": "rock of NH₂ on Al", "at": "N110 N113 N116 N119 N126 N133 N136 N139 N142", "share_percent": 44, "mixed_with": "wag of NH₂ on Al (22%); rock of NH₃ on Al (15%)", "modes": 5, "harmonic_per_cm": {"r²SCAN+rVV10": 814, "rev-vdW-DF2": 807, "PBEsol": 822}, "range_per_cm": [812, 859], "by_field_per_cm": {"normal": 836, "in_plane": 813}, "harmonic_with_D_per_cm": 615, "normal_intensity_km_per_mol": {"r²SCAN+rVV10": 26, "rev-vdW-DF2": 24, "PBEsol": 26}, "in_plane_intensity_km_per_mol": {"PBEsol": 520}}, {"assignment": "rock of NH₂ on Al", "at": "N133 N136 N142", "share_percent": 50, "mixed_with": "torsion of NH₂ on Al (24%)", "modes": 2, "harmonic_per_cm": {"r²SCAN+rVV10": 758, "rev-vdW-DF2": 759, "PBEsol": 773}, "normal_intensity_km_per_mol": {"r²SCAN+rVV10": 0.0, "rev-vdW-DF2": 0.0, "PBEsol": 0.0}, "in_plane_intensity_km_per_mol": {"PBEsol": 61}}, {"assignment": "wag of NH₂ on Al", "at": "N110 N113 N139", "share_percent": 35, "mixed_with": "rock of NH₂ on Al (21%); Al–N stretch of NH₂ on Al (16%)", "modes": 1, "harmonic_per_cm": {"r²SCAN+rVV10": 753, "rev-vdW-DF2": 746, "PBEsol": 745}, "normal_intensity_km_per_mol": {"r²SCAN+rVV10": 0.6, "rev-vdW-DF2": 8.7, "PBEsol": 9.7}, "in_plane_intensity_km_per_mol": {"PBEsol": 0.0}}, {"assignment": "Al–N stretch of NH₂ on Al", "at": "N110 N113 N116 N119 N126 N133 N136 N139 N142", "share_percent": 64, "mixed_with": "motion of the slab's own bonds (20%)", "coupling_percent": 5, "modes": 1, "harmonic_per_cm": {"r²SCAN+rVV10": 738, "rev-vdW-DF2": 716, "PBEsol": 715}, "harmonic_with_D_per_cm": 722, "normal_intensity_km_per_mol": {"r²SCAN+rVV10": 260, "rev-vdW-DF2": 210, "PBEsol": 200}, "in_plane_intensity_km_per_mol": {"PBEsol": 0.0}, "bond_Å": {"r²SCAN+rVV10": 1.855, "rev-vdW-DF2": 1.869, "PBEsol": 1.867}, "force_constant_eV_per_Å2": 13.1}, {"assignment": "rock of NH₂ on Al", "at": "N116 N119 N126", "share_percent": 65, "modes": 2, "harmonic_per_cm": {"r²SCAN+rVV10": 719, "rev-vdW-DF2": 717, "PBEsol": 726}, "normal_intensity_km_per_mol": {"r²SCAN+rVV10": 0.3, "rev-vdW-DF2": 2.8, "PBEsol": 0.0}, "in_plane_intensity_km_per_mol": {"PBEsol": 460}}, {"assignment": "wag of NH₂ on Al", "at": "N110 N113 N139", "share_percent": 49, "mixed_with": "rock of NH₂ on Al (33%)", "modes": 2, "harmonic_per_cm": {"r²SCAN+rVV10": 706, "rev-vdW-DF2": 699, "PBEsol": 696}, "normal_intensity_km_per_mol": {"r²SCAN+rVV10": 0.1, "rev-vdW-DF2": 0.0, "PBEsol": 0.0}, "in_plane_intensity_km_per_mol": {"PBEsol": 420}}, {"assignment": "Al–N stretch of NH₂ on Al", "at": "N110 N113 N116 N119 N126 N133 N136 N139 N142", "share_percent": 60, "mixed_with": "motion of the slab's own bonds (17%); wag of NH₂ on Al (9%)", "modes": 11, "harmonic_per_cm": {"r²SCAN+rVV10": 653, "rev-vdW-DF2": 637, "PBEsol": 640}, "range_per_cm": [639, 681], "by_field_per_cm": {"normal": 678, "in_plane": 651}, "harmonic_with_D_per_cm": 616, "normal_intensity_km_per_mol": {"r²SCAN+rVV10": 28, "rev-vdW-DF2": 32, "PBEsol": 39}, "in_plane_intensity_km_per_mol": {"PBEsol": 350}, "bond_Å": {"r²SCAN+rVV10": 1.856, "rev-vdW-DF2": 1.87, "PBEsol": 1.868}, "force_constant_eV_per_Å2": 12.9}, {"assignment": "wag of NH₂ on Al", "at": "N116 N119 N126 N133 N136 N139 N142", "share_percent": 41, "mixed_with": "torsion of NH₂ on Al (24%)", "modes": 3, "harmonic_per_cm": {"r²SCAN+rVV10": 614, "rev-vdW-DF2": 610, "PBEsol": 610}, "range_per_cm": [603, 630], "normal_intensity_km_per_mol": {"r²SCAN+rVV10": 1.6, "rev-vdW-DF2": 2.1, "PBEsol": 2.8}, "in_plane_intensity_km_per_mol": {"PBEsol": 40}}, {"assignment": "torsion of NH₂ on Al", "at": "N133 N142", "share_percent": 32, "mixed_with": "wag of NH₂ on Al (31%)", "modes": 1, "harmonic_per_cm": {"r²SCAN+rVV10": 614, "rev-vdW-DF2": 610, "PBEsol": 609}, "normal_intensity_km_per_mol": {"r²SCAN+rVV10": 0.0, "rev-vdW-DF2": 0.0, "PBEsol": 0.0}, "in_plane_intensity_km_per_mol": {"PBEsol": 39}}, {"assignment": "Al–N stretch of NH₃ on Al", "at": "N106 N122 N129", "share_percent": 47, "mixed_with": "motion of the slab's own bonds (20%); wag of NH₂ on Al (14%)", "modes": 5, "harmonic_per_cm": {"r²SCAN+rVV10": 582, "rev-vdW-DF2": 573, "PBEsol": 581}, "range_per_cm": [578, 586], "normal_intensity_km_per_mol": {"r²SCAN+rVV10": 4.3, "rev-vdW-DF2": 4.1, "PBEsol": 6.2}, "in_plane_intensity_km_per_mol": {"PBEsol": 550}, "bond_Å": {"r²SCAN+rVV10": 1.931, "rev-vdW-DF2": 1.943, "PBEsol": 1.931}, "force_constant_eV_per_Å2": 8.5}, {"assignment": "wag of NH₂ on Al", "at": "N119 N126 N133 N136 N142", "share_percent": 47, "mixed_with": "torsion of NH₃ on Al (16%); torsion of NH₂ on Al (16%)", "modes": 2, "harmonic_per_cm": {"r²SCAN+rVV10": 561, "rev-vdW-DF2": 559, "PBEsol": 565}, "normal_intensity_km_per_mol": {"r²SCAN+rVV10": 1.3, "rev-vdW-DF2": 0.0, "PBEsol": 0.2}, "in_plane_intensity_km_per_mol": {"PBEsol": 110}}, {"assignment": "torsion of NH₂ on Al", "at": "N110 N113 N139", "share_percent": 58, "mixed_with": "wag of NH₂ on Al (21%)", "modes": 1, "harmonic_per_cm": {"r²SCAN+rVV10": 556, "rev-vdW-DF2": 541, "PBEsol": 536}, "harmonic_with_D_per_cm": 408, "normal_intensity_km_per_mol": {"r²SCAN+rVV10": 14, "rev-vdW-DF2": 2.1, "PBEsol": 4.4}, "in_plane_intensity_km_per_mol": {"PBEsol": 0.0}}, {"assignment": "torsion of NH₃ on Al", "at": "N106 N122 N129", "share_percent": 50, "mixed_with": "motion of the slab's own bonds (17%)", "modes": 1, "harmonic_per_cm": {"r²SCAN+rVV10": 545, "rev-vdW-DF2": 546, "PBEsol": 561}, "normal_intensity_km_per_mol": {"r²SCAN+rVV10": 4.1, "rev-vdW-DF2": 15, "PBEsol": 10}, "in_plane_intensity_km_per_mol": {"PBEsol": 0.7}}], "strongest_left_out_for_their_coupling": ["torsion of NH₂ on Al", "skeletal bend at Al on four N"], "agreement": "rev-vdW-DF2's wavenumbers lie a mean 1.9% below r²SCAN+rVV10's, and it agrees on the order of 82 of 82 pairs of bands 20 to 200 cm⁻¹ apart. PBEsol's wavenumbers lie a mean 2.1% below r²SCAN+rVV10's, and it agrees on the order of 82 of 82 pairs of bands 20 to 200 cm⁻¹ apart.", "positions_Å": "Al85 -0.90 4.66 13.72; Al86 -0.90 7.75 13.81; Al87 -8.95 0.00 13.81; Al88 1.77 3.11 13.83; Al89 -3.57 -3.09 13.83; Al90 -6.28 1.54 13.72; Al91 -6.27 4.63 13.83; Al92 -0.89 -1.55 13.72; Al93 -3.60 0.00 13.83; Al94 -3.57 3.11 13.83; Al95 1.78 -3.10 13.81; Al96 -0.89 1.54 13.83; N106 -0.94 4.75 15.64; H107 -0.87 5.76 15.92; H108 -1.84 4.36 15.95; H109 -0.16 4.19 16.01; N110 -0.85 7.63 15.67; H111 -0.02 8.14 15.99; H112 -1.62 8.10 16.15; N113 -8.87 0.10 15.67; H114 -8.89 -0.79 16.15; H115 -9.73 0.56 15.99; N116 1.58 3.16 15.67; H117 1.89 2.39 16.25; H118 1.79 4.03 16.14; N119 -3.43 -2.95 15.67; H120 -4.25 -2.83 16.25; H121 -2.78 -3.57 16.14; N122 -6.33 1.47 15.64; H123 -6.24 2.42 16.01; H124 -7.24 1.02 15.92; H125 -5.54 0.88 15.95; N126 -6.22 4.44 15.67; H127 -7.08 4.19 16.14; H128 -5.70 5.09 16.25; N129 -0.79 -1.56 15.64; H130 -1.66 -1.95 16.01; H131 0.04 -2.12 15.92; H132 -0.68 -0.58 15.95; N133 -3.75 0.05 15.68; H134 -3.40 -0.73 16.21; H135 -3.57 0.92 16.17; N136 -3.45 3.22 15.68; H137 -4.31 3.31 16.21; H138 -2.79 2.63 16.17; N139 1.66 -3.08 15.67; H140 1.69 -4.05 15.99; H141 2.44 -2.65 16.15; N142 -0.86 1.38 15.68; H143 -0.35 2.08 16.21; H144 -1.70 1.10 16.17"}, "run_times": ["r²SCAN+rVV10 relaxation in VASP, after a rough warm-up in PBEsol (144 atoms): 1,002 s on 32 vCPUs (AMD EPYC).", "r²SCAN+rVV10 force constants and dipole derivatives by finite differences in VASP, after a rough warm-up in PBEsol, 8 runs (144 atoms): 5,146 to 11,584 s each on 32 vCPUs (AMD EPYC, Intel Xeon).", "r²SCAN+rVV10 forces in two fields along the normal in VASP, after a rough warm-up in PBEsol (144 atoms): 483 s on 32 vCPUs (AMD EPYC).", "rev-vdW-DF2 relaxation in VASP, after a rough warm-up in PBEsol (144 atoms): 920 s on 16 vCPUs (Intel Xeon).", "rev-vdW-DF2 force constants and dipole derivatives by finite differences in VASP, after a rough warm-up in PBEsol, 8 runs (144 atoms): 2,290 to 6,857 s each on 16 vCPUs (AMD EPYC, Intel Xeon).", "rev-vdW-DF2 forces in two fields along the normal in VASP, after a rough warm-up in PBEsol (144 atoms): 558 s on 16 vCPUs (Intel Xeon).", "PBEsol relaxation in VASP, after a rough warm-up in PBEsol (144 atoms): 826 s on 16 vCPUs (AMD EPYC).", "PBEsol force constants and dipole derivatives by finite differences in VASP, after a rough warm-up in PBEsol, 8 runs (144 atoms): 951 to 4,353 s each on 16 vCPUs (AMD EPYC, Intel Xeon).", "PBEsol Born charges by perturbation theory in VASP, after a rough warm-up in PBEsol (144 atoms): 2,455 s on 16 vCPUs (AMD EPYC).", "PBEsol forces in two fields along the normal in VASP, after a rough warm-up in PBEsol (144 atoms): 371 s on 16 vCPUs (AMD EPYC)."]}